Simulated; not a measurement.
{"material": "amorphous Ta₇₀Si₃₀ oxide", "nominal_atomic_percent": {"O": 70.15, "Si": 8.96, "Ta": 20.9}, "how_its_cells_were_made": "The learned potential PET-MAD-S 1.6 cooled 6 melts of about 100 atoms (starting temperature 4300 to 4500 K) at 95 to 99 K/ps, with its pressure corrected to DFT's, to 45% of their starting temperature, and then to 300 K in a few ps. VASP, in r²SCAN+rVV10 without spin, then relaxed each glass's atoms and volume at 0 K. Springs kept the hot anions from pairing. So fast a quench leaves more disorder than a real glass has, and the composition may really crystallise or unmix.", "cell": "Number 5 of 6. One cell's values scatter about the glass's.", "atoms_in_the_cell": {"O": 68, "Si": 9, "Ta": 20}, "structure": {"method": "A learned potential's quench, last relaxed in r²SCAN+rVV10 by our DFT code.", "cubic_cell_side_angstrom": 10.993, "positions_angstrom": {"O": [[3.98, 9.57, 0.38], [5.19, 2.94, 10.7], [8.5, 4.25, 0.65], [5.3, 1.91, 8.23], [10.6, 3.33, 7.89], [7.03, 9.94, 0.47], [2.05, 6.35, 3.36], [8.62, 8.15, 5.14], [6.51, 10.65, 8.79], [4.83, 5.7, 4.12], [8.95, 1.35, 1.69], [3.06, 3.0, 9.22], [4.24, 8.0, 2.51], [2.73, 5.59, 5.54], [8.84, 5.99, 7.92], [6.84, 7.6, 1.82], [9.42, 7.19, 1.92], [4.42, 10.19, 6.07], [4.37, 3.4, 5.2], [6.77, 6.24, 6.3], [4.53, 3.43, 2.61], [0.55, 1.77, 9.89], [7.08, 10.21, 6.28], [4.17, 5.59, 7.41], [1.14, 1.17, 5.37], [3.03, 0.98, 7.08], [1.7, 5.3, 8.29], [5.61, 10.14, 2.85], [8.24, 1.47, 7.67], [2.07, 3.32, 4.09], [9.74, 9.12, 9.91], [10.67, 8.19, 7.46], [2.23, 3.43, 6.88], [7.52, 3.84, 7.34], [3.91, 5.49, 10.33], [5.61, 7.89, 10.45], [0.52, 8.59, 3.24], [4.01, 1.03, 4.27], [10.75, 10.66, 0.91], [6.43, 1.71, 5.52], [10.75, 0.59, 3.35], [8.44, 6.83, 10.48], [1.88, 9.56, 6.8], [2.96, 7.44, 9.19], [0.19, 6.8, 9.82], [10.9, 10.74, 8.08], [5.3, 7.87, 7.44], [1.68, 10.21, 10.15], [10.32, 6.32, 4.17], [7.96, 8.51, 8.21], [3.78, 9.93, 8.63], [9.27, 4.34, 5.47], [1.16, 4.45, 10.55], [10.12, 3.65, 3.14], [8.19, 5.14, 3.05], [5.84, 8.19, 4.93], [2.99, 4.97, 1.63], [6.14, 5.31, 1.11], [1.93, 7.49, 0.82], [8.94, 0.47, 9.98], [6.35, 5.68, 8.87], [9.59, 1.63, 5.49], [6.99, 2.67, 3.01], [9.02, 9.76, 2.79], [3.81, 0.85, 10.31], [10.57, 10.09, 5.56], [2.75, 9.8, 3.4], [3.43, 7.98, 5.06]], "Si": [[4.38, 2.12, 9.54], [9.81, 0.04, 2.16], [9.54, 4.95, 4.01], [7.33, 5.41, 7.61], [2.68, 5.0, 7.04], [10.7, 0.6, 4.93], [3.23, 10.36, 7.18], [3.3, 10.32, 10.13], [0.27, 9.61, 6.98]], "Ta": [[1.23, 3.36, 9.07], [5.4, 2.33, 4.07], [9.17, 2.98, 6.79], [6.59, 0.84, 7.26], [2.72, 2.1, 5.51], [9.76, 8.09, 3.51], [10.91, 10.96, 10.01], [4.64, 4.37, 0.8], [7.97, 6.19, 1.16], [4.39, 9.58, 4.23], [2.27, 8.0, 2.61], [4.89, 6.93, 9.07], [7.89, 9.95, 9.83], [5.58, 8.91, 1.31], [3.17, 4.77, 3.59], [4.62, 6.7, 5.7], [9.65, 7.4, 8.92], [7.22, 8.36, 6.33], [8.58, 3.15, 2.13], [1.95, 6.32, 10.3]]}}, "density": {"method": "The volume that VASP's r²SCAN+rVV10 gave after the learned potential's quench.", "known_error": "It was 4% from the measured density (root mean square) in 45 oxide glasses and dense films.", "g_per_cm3": 6.2}, "thermal_conductivity": {"method": "Calculated by the harmonic theory of Allen and Feldman, in r²SCAN+rVV10 without spin, by our plane-wave PAW DFT code. That relaxed the cell's atoms again at its volume, to 0.003 eV/Å, and found its force constants by perturbation theory, at 500 eV and Γ. They were interpolated to 4×4×4 wavevectors, with the long-ranged forces of the Born charges. A mode's diffusivity sums its couplings to the others by the heat flux, and we gave that sum's delta function a Gaussian's standard deviation of 1.3 meV, which is four spacings of the lower half of the modes. The modes have Bose–Einstein statistics, and the structure is frozen at every temperature. Anharmonicity, the long free paths of sound waves, any electrons' heat and a film's interfaces are left out.", "known_error": "It usually reads low, and it failed its check on films. For about 55 bulk oxide glasses at room temperature, it gave a median 0.8 of the measured value, and 0.65 to 1.1 for eight in ten. About a quarter of those were measured as diffusivities, which we multiplied by our own heat capacities. For 19 oxide and nitride films the median was 0.8 too, but that range was 0.5 to 1.6, and it predicted the changes between one laboratory's films no better than assuming none. In–Zn and In–Ga–Zn oxides read 0.45 to 0.75, and no oxide of Hf or Zr could be checked. Other temperatures are nearly unchecked, and the cold values can be much lower still, as Si₃N₄'s was at 100 K.", "cautions": ["Some of these results are doubtful; see the notes after them."], "at_300_k_w_per_m_k": 0.624, "along_x_y_and_z_at_300_k_w_per_m_k": [0.632, 0.601, 0.64], "by_temperature_w_per_m_k": {"100 K": 0.328, "150 K": 0.438, "200 K": 0.518, "250 K": 0.578, "300 K": 0.624, "400 K": 0.689, "500 K": 0.729, "600 K": 0.755}, "notes_on_the_results": {"cautions": ["In this cell, some interpolated modes away from Γ are imaginary, and are left out."]}}, "dielectric_response": {"method": "Perturbation theory in r²SCAN+rVV10 by our DFT code, on a shifted 2×2×2 mesh, with the ions' part from the harmonic modes at Γ. One soft mode can dominate that part in a cell.", "known_error": "These weren't themselves checked against measurements. In 356 oxide cells both constants were a median 2% above those of a method in VASP, whose static constant erred by about 25% against measured oxides. That one was 1.6 to 1.8 times too high for five of nine films with much La or Zr, and only 0.4 to 0.6 of the four highest measured constants, those of Nb₂O₅, SrTa₂O₆, LaLuO₃ and a bismuth borate.", "electronic_dielectric_constant": 3.69, "static_dielectric_constant": 14.3, "mean_born_charges_e": {"O": -2.25, "Si": 3.79, "Ta": 5.93}}, "run_times": ["r²SCAN+rVV10 relaxation, perturbation theory with a field and Allen–Feldman sums in our DFT code (97 atoms): 494 s on 16 vCPUs (AMD EPYC)."]}